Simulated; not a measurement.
{"formula": "Y3ScO6", "space_group": "Cmc2_1", "property": "Pockels effect", "method": {"name": "r²SCAN perturbation theory for χ⁽²⁾, the Raman tensors, the Born charges and the vibrations at Γ, in a clamped cell at 0 K and at low optical frequency", "program": "The DFT code, with our own scripts for combining those by Veithen, Gonze and Ghosez's formula", "known_error": "In our tests on ten bulk crystals with gaps over 1.5 eV in r²SCAN, a main entry was typically 16% from the measured one and 0.6 to 1.3 times it, but three or four times off against films of AlN and GaN, and other entries were rougher."}, "notes": ["r is in Voigt's notation, with x, y and z along a, b and c. Symmetry gives the entries that aren't listed, and all change sign in the inverted crystal.", "Each largest value is over all polarisations of the light and directions of the field. The field's sense, which isn't given, is the one that makes r positive, and its parts' signs follow that.", "A field E changes the refractive index n by −n³rE/2.", "The remaining notes are on the crystal's structure and ground state.", "The gap in r²SCAN is typically 20 to 30% too narrow, by our tests."], "caution": "The crystal's structure or ground state is in some doubt; see the notes after the results.", "structure": {"cell": {"a": 8.909, "b": 10.938, "c": 5.533}, "sites": [["Y", "4a", 0, 0.1028, 0], ["Y", "8b", 0.1998, 0.3874, 0.053], ["Sc", "4a", 0, 0.3388, 0.57], ["O", "4a", 0, 0.2775, 0.2254], ["O", "4a", 0, 0.4825, 0.8346], ["O", "8b", 0.1557, 0.2477, 0.7494], ["O", "8b", 0.1608, 0.0147, 0.2743]], "relaxed_in": "r²SCAN", "starting_structure": "a calculated one from the Alexandria database"}, "values": {"largest_r_pm_per_V": 4.45, "largest_n3r_pm_per_V": 38.0, "largest_n3r_over_the_permittivity_along_the_field_pm_per_V": 2.12, "of_the_largest_r": {"light_polarised": "along c", "field": "along c", "electrons_part_pm_per_V": 0.98, "ions_part_pm_per_V": 3.47, "clamped_permittivity_along_the_field": 17.9, "vibrations_that_give_most": [{"frequency_cm-1": 316, "part_pm_per_V": 1.17, "kinetic_energy": "86% on O and 10% on Sc"}, {"frequency_cm-1": 419, "part_pm_per_V": 0.78, "kinetic_energy": "90% on O"}, {"frequency_cm-1": 443, "part_pm_per_V": 0.46, "kinetic_energy": "74% on O and 23% on Sc"}]}, "r_pm_per_V": {"r33": 4.45, "r13": -2.85, "r51": -1.3, "r42": -0.91, "r23": -0.89}, "electrons_parts_pm_per_V": {"r33": 0.98, "r13": -0.88, "r51": -0.84, "r42": -0.43, "r23": -0.46}, "ions_parts_pm_per_V": {"r33": 3.47, "r13": -1.97, "r51": -0.46, "r42": -0.48, "r23": -0.43}, "refractive_indices_for_light_polarised": {"along a": 1.994, "along b": 1.988, "along c": 2.044}}, "ground_state": {"method": "r²SCAN", "program": "dft", "energy_above_hull_meV_per_atom": 66, "magnetic_order": "none"}, "notes_on_the_results": {"notes": ["The electrons' response keeps r²SCAN's own gap, which is about 4.3 eV on its k-mesh, though a mesh can miss the band edges. The cell is clamped, as above its acoustic resonances, so the part that a piezoelectric strain adds is left out.", "The product n³r is largest for about the same light and field as r.", "The ratio of n³r to the clamped permittivity along the field is largest for about the same light and field as r.", "The remaining notes are on the crystal's structure and ground state.", "The crystal lies 66 meV per atom above another structure of this formula, one built by analogy with a form of Ho₃ScO₆, in space group R-3."]}, "run_times": {"this_property": ["r²SCAN DFPT Raman tensors and χ⁽²⁾ with their ground state (20 atoms, 3×3×3 k-mesh, 36-point k-mesh for the density and further k-points of its own for the field's response): 60 s on 16 vCPUs (AMD EPYC).", "r²SCAN DFPT Γ-point phonons, permittivity and Born charges with their ground state (20 atoms, 36 k-points, further k-points of its own for the field's response): 52 s on 16 vCPUs (AMD EPYC).", "Together these used 30 vCPU-minutes."]}}